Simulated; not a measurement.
{"formula": "MgPu2Cl6", "space_group": "C2/m", "property": "Bader charges", "method": {"name": "r²SCAN+rVV10, with Bader's analysis of the density", "program": "our DFT code", "known_error": "In our tests on over 100 crystals, our DFT code's and VASP's mean charges of an element differed by 0.01 e in the median, and by about 0.3 e at most, in perchlorates, where our DFT code's match a calculation with all the electrons."}, "notes": ["Sites are numbered by element in the order of the structure's list, and are given only where an element's atoms differ by 0.05 e or more.", "A Bader charge is not an oxidation state: in a salt it's usually smaller, and in an alloy it also counts how the atoms share the space.", "Our own script averages the atoms' charges, and gives any maximum of the density on a bond between two like atoms of a non-metal or metalloid to those atoms.", "The values leave out spin–orbit coupling.", "The remaining notes are on the crystal's structure and ground state.", "A partly filled 5f shell has several states in r²SCAN, and a calculation can end in one that is up to 0.1 eV per atom above the lowest, with another gap and another ranking of the magnetic orders. In our tests, r²SCAN put plutonium's dihalides, Pu₂Cl₅ and Pu₂Br₅ 50 to 150 meV per atom below mixtures of the metal and the trihalide. That is doubtful, since a study of the phase diagram of Pu and PuCl₃ found no lower chloride (Los Alamos report LADC-5728).", "r²SCAN puts the filled 5f levels of plutonium too high and the empty ones too low, so the real gap may be much wider than r²SCAN's, as it was by 1.5 to 2 eV in our tests of three dioxides.", "With spin–orbit coupling a gap in r²SCAN+rVV10 is usually too narrow, so it needn't be nearer the real one than the gap without.", "r²SCAN+rVV10 can choose the wrong magnetic order, or give one to a crystal that really has none."], "caution": "The crystal's structure or ground state is in some doubt; see the notes after the results.", "structure": {"cell": {"a": 14.513, "b": 3.726, "c": 8.959, "beta": 103.32}, "sites": [["Mg", "2a", 0, 0, 0], ["Pu", "4i", 0.3336, 0, 0.638], ["Cl", "4i", 0.0148, 0, 0.2882], ["Cl", "4i", 0.3041, 0, 0.3196], ["Cl", "4i", 0.3798, 0, 0.9682]], "relaxed_in": "r²SCAN+rVV10", "starting_structure": "a calculated one from the Alexandria database"}, "values": {"mean_charges_e": {"Mg": 1.74, "Pu": 1.47, "Cl": -0.78}, "charges_of_unlike_sites_e": {"Cl1": -0.78, "Cl2": -0.74, "Cl3": -0.83}, "mean_basin_volumes_Å3": {"Mg": 5.6, "Pu": 22.9, "Cl": 30.5}}, "ground_state": {"method": "r²SCAN+rVV10", "program": "our DFT code", "energy_above_hull_meV_per_atom": 118, "magnetic_order": "ferromagnetic", "kind_of_order_is_decided_in_this_method": false}, "notes_on_the_results": {"notes": ["The remaining notes are on the crystal's structure and ground state.", "The ground state's moments on plutonium are the spins alone, without the orbital moments that spin–orbit coupling brings. The real moments on plutonium, and their order, may be quite different, or they may vanish.", "The magnetic order is undecided, since the lowest states are too close to rank with confidence."]}, "run_times": {"this_property": ["Our DFT code, r²SCAN+rVV10 single point with Bader charges (9 atoms, 192 k-points, spin-polarised): 24 s on 16 vCPUs (AMD EPYC)."]}}